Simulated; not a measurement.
{"formula": "YCuS2", "space_group": "P2_12_12_1", "property": "electronic permittivity and Born charges", "method": {"name": "HSE06 perturbation theory, with the ions held, on the structure from r²SCAN", "program": "dft", "known_error": "In our tests of HSE06 on 19 crystals without moments, the electronic permittivity was typically 2% from the measured one, and at worst 35% too low."}, "notes": ["The indices and the reflectance, at normal incidence, hold well below the gap and above the vibrations, and the polarisability is by Clausius and Mossotti's relation. A single permittivity is a mean over directions, and the single index and the reflectance follow from the mean electronic permittivity. The principal indices are listed lowest first, and the birefringence is their spread.", "Tensors have x along a and y in the plane of a and b, and a Born tensor is that of the atom at its site's listed position, with a row for each direction of the field. An element's sites are numbered in the structure's order.", "The structure's stability wasn't tested in HSE06.", "The remaining notes are on the crystal's structure and ground state.", "r²SCAN puts Cu's and Ag's filled d levels too high, so such a compound's gap is typically 0.6 to 1.1 eV too narrow, and can close."], "caution": "Some of these results are doubtful; see the notes after them.", "structure": {"cell": {"a": 4.21, "b": 6.059, "c": 12.557}, "sites": [["Y", "4a", 0.2272, 0.1862, 0.1233], ["Cu", "4a", 0.008, 0.3111, 0.6287], ["S", "4a", 0.2266, 0.1127, 0.7767], ["S", "4a", 0.2331, 0.5241, 0.9804]], "relaxed_in": "r²SCAN", "starting_structure": "a calculated one from the Materials Cloud three-dimensional crystals database, as copied in the data set Massive Atomic Diversity"}, "values": {"electronic_permittivity": 6.81, "refractive_index": 2.61, "principal_refractive_indices": [2.515, 2.651, 2.661], "birefringence": 0.146, "reflectance_below_the_gap": 0.199, "electronic_polarisability_Å3_per_formula_unit": 12.6, "electronic_permittivity_tensor": [[6.33, 0, 0], [0, 7.08, 0], [0, 0, 7.03]], "born_charges_e": [{"site": "Y", "mean": 4.12, "tensor": [[4.35, -0.28, 0.2], [-0.09, 4.03, -0.19], [0.09, -0.3, 3.99]]}, {"site": "Cu", "mean": 0.84, "tensor": [[0.65, 0.07, 0.06], [0.06, 0.78, 0.09], [0.07, -0.03, 1.08]]}, {"site": "S1", "mean": -2.48, "tensor": [[-2.46, -0.08, -0.02], [-0.04, -2.41, -0.82], [0.01, -0.77, -2.56]]}, {"site": "S2", "mean": -2.48, "tensor": [[-2.53, 0.06, -0.27], [0.03, -2.4, 0.11], [-0.17, 0.18, -2.51]]}]}, "ground_state": {"method": "r²SCAN", "program": "dft", "energy_above_hull_meV_per_atom": 52, "magnetic_order": "none"}, "notes_on_the_results": {"notes": ["Where the gap without exact exchange is narrow or closed, as it is here, HSE06's electronic permittivity can be far off.", "The remaining notes are on the crystal's structure and ground state.", "The crystal lies 52 meV per atom above another structure of this formula, one from the Materials Project in space group Pnma."]}, "run_times": {"this_property": ["HSE06 single point (16 atoms, 24 k-points): 31 s on 16 vCPUs (AMD EPYC).", "HSE06 DFPT permittivity and Born charges with their ground state (16 atoms, 24 k-points, further k-points of its own for the field's response): 2.3 min on 32 vCPUs (AMD EPYC).", "Together these used 82 vCPU-minutes."]}}